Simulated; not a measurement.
{"formula": "MgBeSi2As4", "space_group": "I-4", "property": "orbital make-up of the electronic states", "method": {"name": "r²SCAN, with Löwdin's projections of the states", "program": "our DFT code", "known_error": "In our tests on 61 crystals, our DFT code and VASP agreed within 0.05 eV on a centre and 1 point on a share nine times in ten, but another choice of orbitals often changes a share by 10 to 60% of itself, and typically moves a centre by 0.1 eV, or by 0.3 for an early metal's d and 0.7 for a metal's p."}, "notes": ["Our DFT code projects the states on free atoms' orbitals, made orthogonal by Löwdin's method, and our own script averages over energy, so counts and shares are approximate.", "A shell's centre is the mean energy of the middle 80% of its filled states, over all its element's atoms, and its marks are the means around their 10% and 90% points. Its count includes its share of the bonds, so a formally empty shell has one too.", "Energies are from the valence-band top, and states are counted down to −17 eV. A shell may have gaps between its marks, so its centre is a mean and needn't be a level. Weight in a distant band can pull a mark far out, and the centre too.", "The shares of the highest filled and the lowest empty state are means over any states that are degenerate with them. Those within 0.3 eV can differ, since a flatter band nearby can outweigh that state.", "The remaining notes are on the crystal's structure and ground state.", "The gap in r²SCAN is typically 20 to 30% too narrow, by our tests."], "caution": "Some of these results are doubtful; see the notes after them.", "structure": {"cell": {"a": 5.576, "c": 10.884}, "sites": [["Mg", "2a", 0, 0, 0], ["Be", "2c", 0, 0.5, 0.25], ["Si", "2b", 0, 0, 0.5], ["Si", "2d", 0, 0.5, 0.75], ["As", "8g", 0.2299, 0.2408, 0.3665]], "relaxed_in": "r²SCAN", "starting_structure": "a calculated one from the Open Quantum Materials Database"}, "values": {"filled_shells": {"Si 3p": {"electrons_per_atom": 2.4, "centre_eV": null, "lower_mark_eV": null, "upper_mark_eV": -1.7}, "As 4s": {"electrons_per_atom": 1.5, "centre_eV": -10.79, "lower_mark_eV": -12.5, "upper_mark_eV": -5.5}, "As 4p": {"electrons_per_atom": 3.9, "centre_eV": -2.68, "lower_mark_eV": -6.0, "upper_mark_eV": -0.6}}, "shares_within_0.3_eV_of_the_valence_band_top_percent": {"As 4p": 87, "Si 3p": 5, "As 4s": 1, "the rest": 7}, "shares_within_0.3_eV_of_the_conduction_band_bottom_percent": {"Si 3p": 32, "As 4p": 16, "As 4s": 12, "the rest": 40}, "shares_of_the_highest_filled_state_percent": {"As 4p": 89, "Si 3p": 3, "As 4s": 1, "the rest": 7}, "shares_of_the_lowest_empty_state_percent": {"Si 3p": 39, "As 4s": 16, "As 4p": 4, "the rest": 41}}, "ground_state": {"method": "r²SCAN", "program": "our DFT code", "energy_above_hull_meV_per_atom": 47, "magnetic_order": "none"}, "notes_on_the_results": {"notes": ["Part of Si 3p lies far down, among the s bands, which pull its lower mark down to −11.1 eV, and can pull its centre too, which comes out at −4.66 eV, so neither is given as a value.", "The rest of the states lies in shells that aren't named, such as most elements' outer s, or in no orbital, as between the atoms. At the conduction-band bottom it is so large that the named shells are a poor description. Most metals' empty p shells aren't projected on, so their neighbours' counts and shares take in part of that weight."]}, "run_times": {"this_property": ["Our DFT code, r²SCAN single point with density of states (8 atoms, 5×5×5 k-mesh, 11×11×11 k-mesh for the density of states): 12 s on 16 vCPUs (AMD EPYC)."]}}